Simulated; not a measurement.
{"material": "amorphous SiO₂/largely crystalline HfO₂ with an oxide layer of 75% Li and 25% Eu", "family": "dipole layers between amorphous silica and largely crystalline hafnia", "design": {"dopant": "Li", "codopant": "Eu", "share": 25}, "added_cations_1e14_per_cm2": {"Eu": 1.81, "Li": 5.44}, "method": "Learned potentials made this structure. NEP89 quenched the two films, and PET-MAD relaxed them, and then, with every mass set to 25 u, melted the middle of the stack at 5000 K, held it at 3200 K for 4.5 ps, cooled it to 1400 K in 9 ps and then to 100 K, and relaxed it. r²SCAN in VASP at 420 eV (PAW, Γ point, dipole correction) then relaxed it for up to 12 steps, towards 0.12 eV/Å. Atoms tagged 0 stayed where the potentials put them, and those tagged 2 moved as one body. A threshold shift is the vacuum step of a blank, which is the same stack with a layer of HfO₂, less this stack's. The learned potential is poor for open 4f shells, so it melted Y in place of Eu, and only the DFT relaxation tells the two apart. There Eu is trivalent, with its 4f electrons held in the core, so their levels are left out of the gap. Our DFT code has no PAW file of Eu, Gd or Yb with 4f in the core, so VASP calculated these cells. The undoped ones are our DFT code's.", "check_against_measurements": "This method missed its check: for six elements, differences between mean shifts were 0.32 V off, where 0.25 was allowed and predicting no change gives 0.44. That supports a large change's direction, and not its size. The other quantities are unchecked. No measured shift was compared for Eu. No measured shift was compared for Li.", "limits": "There is no silicon channel, gate metal or fixed charge, and the layer was put at the interface by hand. The potentials have no explicit long-range electrostatics. PET-MAD's energies favour large dipoles more than r²SCAN's do, so it probably exaggerates differences between layers. The slab's free faces can set its gap. The melt's height is fixed by an assumed volume for each oxide, which the added thickness mostly repeats.", "note": "This is one small glass. Its step scatters from glass to glass by 0.6 to 1.2 V, depending on the layer, so only the mean of many is a prediction. A state's shares are of its weight inside VASP's PAW spheres, and another division would give other shares.", "zero_of_the_shifts": "The blank only adds HfO₂ to HfO₂, which should shift nothing, yet its vacuum step lies 0.26 ± 0.05 V from that of the stack with no layer, for an unknown cause. So the zero of these shifts is unsure by about that much, and those from the blank were mostly more negative than the measured ones.", "threshold_shift_of_all_cells_V": {"mean": -0.708, "standard_error": 0.075, "cells": 128, "mean_from_the_stack_with_no_layer": -0.443}, "r2SCAN": {"vacuum_step_hafnia_less_silica_eV": 1.133, "slab_gap_eV": 2.721, "highest_filled_state_shares": {"O": 0.94, "Si": 0.0, "Hf": 0.06, "Li": 0.0, "Eu": 0.0}, "lowest_empty_state_shares": {"O": 0.57, "Si": 0.41, "Hf": 0.0, "Li": 0.01, "Eu": 0.01}, "threshold_shift_V": -2.108, "largest_force_left_eV_per_angstrom": 0.059, "dopants": {"Eu": {"effective_coordination_number": 5.45, "oxygen_bond_angstrom": 2.3, "share_of_its_oxygens_on_Si": 0.2, "share_of_its_oxygens_on_Hf": 0.9}, "Li": {"effective_coordination_number": 3.03, "oxygen_bond_angstrom": 1.943, "share_of_its_oxygens_on_Si": 0.38, "share_of_its_oxygens_on_Hf": 0.69}}, "Si_O_Si_bridges": 42, "oxygens_on_one_Si": 11, "O_O_bonds": 0}, "structure_from_the_learned_potentials": {"cell_angstrom": [10.5, 10.5, 28.0], "elements": "O O O O O O Si O Si Si Si O O O O O Si Si Si O O O O O O Si Si Si O O O Si O O O O Si O O O O Si O O O O Si Si O O Si Si O O Si O O O O O Si Si Si Si O O O Si O O O Si O O Hf O O Hf O Hf O O O Hf O Hf O O O O Hf O Hf Hf Hf Hf O O O O O O Hf O O O Hf O Hf O O O O Hf O O Hf Hf O O O Hf O O Hf O Hf O O O Hf Hf O O O Hf Hf O O O O Hf O O Li O O Li O Eu Li O Li Li Li Eu O O", "tags": "10111001101101000101001001100010000101111001000010001111001111100101010121112212222122111221211121121122211112112222121221122112211122122111222111111111111111", "positions_angstrom": [[8.085, 2.507, 10.131], [5.072, 6.774, 6.648], [5.997, 5.857, 10.029], [4.267, 7.365, 15.269], [10.014, 8.035, 14.842], [7.881, 7.636, 6.311], [1.552, 8.604, 6.653], [5.248, 8.516, 10.565], [4.418, 5.318, 9.848], [4.148, 9.952, 6.486], [0.73, 8.285, 13.779], [4.564, 3.807, 10.304], [2.979, 3.093, 6.555], [0.953, 4.485, 12.187], [3.766, 5.393, 8.378], [9.77, 1.144, 8.743], [4.413, 2.364, 6.787], [6.207, 1.13, 13.239], [8.202, 1.289, 9.146], [5.43, 5.215, 14.162], [1.189, 4.68, 8.137], [5.832, 3.13, 6.479], [1.798, 0.688, 12.464], [2.469, 7.542, 7.518], [9.342, 5.638, 5.59], [0.316, 6.012, 11.951], [4.325, 2.506, 11.272], [9.357, 4.074, 6.036], [6.7, 7.83, 8.502], [0.802, 9.751, 7.517], [0.746, 6.512, 10.398], [0.252, 5.694, 8.998], [4.373, 0.968, 5.938], [9.897, 6.681, 7.998], [2.63, 5.498, 6.055], [9.364, 6.022, 12.705], [3.447, 0.871, 8.94], [7.544, 8.087, 10.96], [0.688, 10.014, 10.18], [7.637, 1.476, 13.868], [1.222, 6.986, 12.949], [7.42, 2.819, 6.759], [1.883, 1.278, 8.757], [3.562, 6.458, 10.621], [0.444, 3.66, 5.949], [4.423, 2.023, 8.375], [1.805, 4.212, 6.68], [0.62, 0.262, 8.756], [6.442, 10.198, 12.379], [3.784, 10.035, 8.078], [9.432, 7.019, 6.458], [6.34, 7.835, 6.925], [5.69, 2.261, 12.133], [9.713, 4.745, 9.769], [6.441, 7.39, 9.994], [2.689, 8.922, 11.406], [8.34, 2.939, 5.35], [7.462, 1.465, 7.692], [4.456, 7.35, 12.801], [3.896, 1.094, 10.519], [4.241, 6.3, 14.064], [2.216, 4.017, 13.094], [3.845, 7.837, 11.427], [3.541, 6.37, 7.103], [8.438, 3.956, 7.435], [7.414, 10.456, 9.828], [2.795, 9.296, 5.781], [6.792, 9.557, 10.989], [5.598, 9.187, 6.361], [0.14, 9.232, 12.554], [0.24, 7.899, 5.914], [1.352, 9.89, 11.645], [7.98, 2.895, 20.631], [3.162, 3.081, 12.197], [3.404, 6.19, 18.204], [9.192, 8.132, 19.01], [7.98, 9.896, 20.632], [4.142, 1.142, 21.129], [3.772, 5.139, 16.424], [1.476, 6.39, 22.224], [8.024, 1.144, 22.589], [0.008, 6.392, 20.83], [0.007, 2.892, 20.832], [8.105, 2.83, 18.478], [2.771, 4.641, 22.6], [1.477, 2.89, 22.224], [9.451, 2.933, 17.055], [4.437, 9.674, 16.939], [9.21, 1.116, 19.044], [8.024, 4.643, 22.587], [6.731, 2.89, 22.218], [6.686, 10.014, 15.751], [9.394, 4.642, 21.116], [2.985, 3.343, 16.041], [5.918, 4.789, 16.195], [7.958, 10.033, 18.468], [0.33, 1.141, 22.644], [6.853, 8.382, 18.117], [10.486, 0.913, 15.02], [5.584, 1.14, 22.65], [5.065, 2.964, 16.274], [3.922, 1.155, 18.94], [1.477, 9.89, 22.224], [0.33, 4.642, 22.646], [2.73, 6.394, 20.642], [10.404, 4.916, 15.367], [8.854, 6.088, 14.762], [7.019, 4.45, 17.908], [5.265, 0.89, 16.336], [0.006, 9.891, 20.833], [1.353, 9.873, 17.734], [3.066, 1.288, 16.034], [5.255, 9.891, 20.837], [6.73, 6.39, 22.217], [2.771, 1.144, 22.601], [5.583, 8.14, 22.649], [5.825, 8.195, 16.272], [9.394, 1.141, 21.117], [1.408, 6.323, 17.734], [2.729, 2.896, 20.641], [7.981, 6.395, 20.631], [7.701, 6.465, 18.486], [5.708, 6.428, 17.441], [2.772, 8.143, 22.598], [4.143, 8.141, 21.127], [3.817, 8.057, 18.968], [1.813, 0.701, 14.51], [5.584, 4.641, 22.649], [8.023, 8.142, 22.586], [9.279, 4.685, 19.012], [3.122, 9.924, 18.496], [0.056, 4.697, 17.336], [0.329, 8.14, 22.646], [5.255, 2.891, 20.837], [2.962, 5.291, 13.757], [6.731, 9.89, 22.219], [9.394, 8.141, 21.116], [3.977, 4.603, 19.069], [6.844, 1.23, 17.837], [7.673, 4.466, 15.041], [5.255, 6.39, 20.835], [4.142, 4.64, 21.128], [2.729, 9.897, 20.642], [1.711, 3.477, 17.486], [9.739, 3.258, 10.75], [5.012, 0.951, 14.281], [9.177, 9.888, 16.92], [6.691, 4.012, 13.452], [9.058, 6.374, 16.991], [0.09, 8.169, 17.315], [9.196, 3.108, 15.2], [1.854, 9.164, 14.528], [10.459, 0.935, 17.371], [3.031, 2.912, 18.904], [8.092, 4.203, 9.338], [8.686, 10.159, 14.846], [7.262, 7.328, 15.161], [1.897, 3.0, 14.337]]}, "structure_after_r2SCAN": {"cell_angstrom": [10.5, 10.5, 28.0], "elements": "O O O O O O Si O Si Si Si O O O O O Si Si Si O O O O O O Si Si Si O O O Si O O O O Si O O O O Si O O O O Si Si O O Si Si O O Si O O O O O Si Si Si Si O O O Si O O O Si O O Hf O O Hf O Hf O O O Hf O Hf O O O O Hf O Hf Hf Hf Hf O O O O O O Hf O O O Hf O Hf O O O O Hf O O Hf Hf O O O Hf O O Hf O Hf O O O Hf Hf O O O Hf Hf O O O O Hf O O Li O O Li O Eu Li O Li Li Li Eu O O", "tags": "10111001101101000101001001100010000101111001000010001111001111100101010121112212222122111221211121121122211112112222121221122112211122122111222111111111111111", "positions_angstrom": [[8.084, 2.51, 10.132], [5.072, 6.774, 6.648], [6.057, 5.814, 9.975], [4.349, 7.156, 15.244], [10.245, 7.757, 14.74], [7.881, 7.636, 6.311], [1.552, 8.604, 6.653], [5.3, 8.444, 10.619], [4.476, 5.257, 9.828], [4.148, 9.952, 6.486], [0.904, 8.092, 13.665], [4.685, 3.745, 10.282], [2.979, 3.093, 6.555], [0.975, 4.352, 12.068], [3.766, 5.393, 8.378], [9.77, 1.144, 8.743], [4.413, 2.364, 6.787], [6.251, 1.042, 13.304], [8.202, 1.289, 9.146], [5.454, 5.016, 14.04], [1.189, 4.68, 8.137], [5.832, 3.13, 6.479], [1.814, 0.579, 12.372], [2.469, 7.542, 7.518], [9.342, 5.638, 5.59], [0.397, 5.908, 11.853], [4.397, 2.447, 11.264], [9.357, 4.074, 6.036], [6.7, 7.83, 8.502], [0.802, 9.751, 7.517], [0.837, 6.478, 10.327], [0.252, 5.694, 8.998], [4.373, 0.968, 5.938], [9.897, 6.681, 7.998], [2.63, 5.498, 6.055], [9.441, 5.963, 12.561], [3.447, 0.871, 8.94], [7.62, 8.056, 10.912], [0.684, 9.948, 10.132], [7.684, 1.423, 13.901], [1.399, 6.815, 12.801], [7.42, 2.819, 6.759], [1.883, 1.278, 8.757], [3.617, 6.381, 10.593], [0.444, 3.66, 5.949], [4.423, 2.023, 8.375], [1.805, 4.212, 6.68], [0.62, 0.262, 8.756], [6.598, 10.139, 12.401], [3.784, 10.035, 8.078], [9.432, 7.019, 6.458], [6.34, 7.835, 6.925], [5.722, 2.174, 12.175], [9.712, 4.754, 9.777], [6.478, 7.354, 9.996], [2.736, 8.846, 11.287], [8.34, 2.939, 5.35], [7.462, 1.465, 7.692], [4.418, 7.185, 12.802], [3.968, 1.042, 10.492], [4.257, 6.092, 14.057], [2.184, 3.856, 13.043], [3.86, 7.739, 11.441], [3.541, 6.37, 7.103], [8.438, 3.956, 7.435], [7.436, 10.444, 9.817], [2.795, 9.296, 5.781], [6.863, 9.52, 10.992], [5.598, 9.187, 6.361], [0.216, 9.017, 12.464], [0.24, 7.899, 5.914], [1.382, 9.771, 11.581], [8.158, 2.522, 20.393], [3.181, 3.031, 12.085], [3.332, 5.818, 18.14], [9.292, 7.745, 18.798], [8.157, 9.523, 20.394], [4.319, 0.768, 20.89], [3.92, 4.919, 16.344], [1.654, 6.017, 21.985], [8.201, 0.77, 22.35], [0.186, 6.019, 20.591], [0.185, 2.519, 20.593], [8.257, 2.529, 18.297], [2.948, 4.268, 22.361], [1.654, 2.517, 21.986], [9.488, 2.649, 16.747], [4.468, 9.351, 16.722], [9.358, 0.787, 18.806], [8.201, 4.27, 22.348], [6.908, 2.517, 21.98], [6.76, 9.895, 15.847], [9.571, 4.268, 20.878], [3.082, 3.157, 15.853], [6.034, 4.464, 16.081], [8.026, 9.772, 18.265], [0.507, 0.768, 22.406], [6.917, 8.12, 18.019], [10.565, 0.506, 14.902], [5.761, 0.767, 22.411], [5.107, 2.698, 16.161], [4.159, 0.78, 18.573], [1.654, 9.517, 21.986], [0.507, 4.269, 22.407], [2.907, 6.021, 20.404], [10.523, 4.796, 15.092], [8.932, 5.937, 14.61], [7.109, 4.095, 17.762], [5.264, 0.675, 16.467], [0.184, 9.517, 20.595], [1.478, 9.601, 17.549], [3.073, 1.119, 15.951], [5.432, 9.518, 20.598], [6.908, 6.016, 21.979], [2.948, 0.771, 22.362], [5.761, 7.766, 22.411], [5.962, 8.001, 16.135], [9.571, 0.768, 20.878], [1.419, 5.967, 17.606], [2.906, 2.522, 20.403], [8.158, 6.021, 20.393], [7.839, 6.187, 18.293], [6.123, 6.18, 17.061], [2.949, 7.77, 22.36], [4.32, 7.767, 20.888], [3.923, 7.667, 18.715], [1.884, 0.495, 14.43], [5.761, 4.267, 22.411], [8.2, 7.769, 22.348], [9.441, 4.331, 18.775], [3.228, 9.548, 18.295], [0.09, 4.371, 17.035], [0.507, 7.766, 22.408], [5.432, 2.517, 20.598], [2.954, 5.064, 13.813], [6.908, 9.516, 21.98], [9.572, 7.767, 20.878], [4.132, 4.239, 18.856], [6.919, 1.002, 17.822], [7.724, 4.346, 14.835], [5.432, 6.017, 20.596], [4.319, 4.267, 20.89], [2.906, 9.524, 20.404], [1.796, 3.28, 17.266], [9.772, 3.275, 10.82], [5.06, 0.735, 14.3], [9.244, 9.552, 16.751], [6.701, 3.897, 13.263], [9.098, 6.065, 16.746], [0.226, 7.864, 17.107], [8.874, 2.666, 14.933], [2.072, 8.975, 14.314], [10.515, 0.603, 17.079], [3.198, 2.547, 18.652], [8.069, 4.218, 9.39], [8.647, 9.728, 14.677], [7.53, 7.514, 14.846], [1.899, 2.754, 14.207]]}, "run_times": ["melt and quench of 2 cells with the learned potential PET-MAD, 64 runs (158 atoms): 2,385 to 8,023 s each on 4 vCPUs (AMD EPYC, Intel Xeon).", "r²SCAN relaxation in VASP, 128 runs (158 atoms): 841 to 3,343 s each on 16 vCPUs (AMD EPYC, Intel Xeon).", "HSE06 single point in VASP, 4 runs (158 atoms): 1,158 to 1,667 s each on 16 vCPUs (AMD EPYC, Intel Xeon)."]}